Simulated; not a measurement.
{"pair": "Cu–Cs", "atomic_numbers": [29, 55], "series": ["Short-range repulsion between Cu and another atom", "Short-range repulsion between Cs and another atom"], "about": "The energy of two neutral atoms as they're pushed together, over that of the separate atoms in the same method. It sets how an ion scatters and slows in plasma etching, sputtering and implantation. Each value is that of the lowest electronic state found with the nuclei at rest. A real collision can be too fast to stay in that state, and can eject electrons, and in a solid the neighbours change the last few eV.", "method": "All-electron calculations in PySCF, spin-unrestricted, with scalar relativity (spin-free X2C), Gaussian nuclei, density fitting and no spin–orbit coupling. The basis is Dyall's uncontracted all-electron triple-zeta one, to which we added even-tempered diffuse functions, and d and f functions in its gaps. It has no counterpoise correction. Of the functionals, r²SCAN is the main one, and only ωB97M-V has a term for dispersion.", "search": "At each distance r²SCAN searched the spins and the numbers of filled σ, π, δ and φ orbitals, in the like double-zeta basis, with real orbitals and the symmetry C2v. It moved one electron at a time, tried the neighbouring distances' configurations and orbitals, and tried opposite spins on the two atoms. The other methods ranked up to twelve of its configurations within 2 eV of its lowest, in that basis. Its own lowest few and each of theirs were then run in the triple-zeta basis, where each method gives its lowest. They all start from r²SCAN's orbitals, so they can miss a state that it puts higher or lacks, as where Hartree–Fock would part the two spins further, or slide into another of the same symmetry. No solution's stability was tested, so one may be a saddle point, and too high. For each free atom, up to eight within 2 eV were run in every method. A d-block atom was also run from every high-spin filling of its s and d orbitals, and of their hybrids. Under about 100 eV, Hartree–Fock then made a like search of its own for the pair, and gives the lower of its two results. MP2 and CCSD(T) weren't run on that search's states.", "correlated_methods": "CCSD(T) is unrestricted MP2 in the triple-zeta basis, plus the difference between CCSD(T) and MP2 in the double-zeta one, without its highest empty orbitals. For the pair it's the lowest over the configurations that are lowest in r²SCAN, ωB97M-V or MP2. A run with an amplitude over 0.6 has broken down, and isn't counted, for the pair or for an atom. CCSD(T) also needs the same Hartree–Fock determinant in both bases. So under 100 eV it isn't given where a jump in the difference between their MP2 correlation energies suggests otherwise, as at about 0.2% of points. MP2 and CCSD(T) correlate the outer 36 of the 84 electrons, and are given only at distances where a gap still lies between those and the rest. In MP2 tests of four heavy pairs that freeze shallow shells, that raised the repulsion by up to 4% at 20 to 110 eV, and by up to 16% at a few eV.", "formulas": "ZBL, Kr–C and Molière aren't calculations of this pair. They're the general screened Coulomb formulas that simulators of sputtering and implantation use, with the last two on Firsov's screening length, as in SDTrimSP's manual (Mutzke et al., report IPP 2019-02).", "numerical_checks": "A sample of 89 pairs was searched again, about twice as widely. Atoms with open d shells are the hardest to search, and there is one such atom in 39 of those pairs, and two in 14. Of the sample's 1845 distances, the second search was over 0.05 eV lower at 5 (at worst by 0.08 eV, for Mg–La at 2.2 Å, or 4% of its energy of 2.11 eV), and the first at 4 (at worst by 0.12 eV, for Br–Zr at 2 Å, or 7.1% of its energy of -1.67 eV). At 24 test geometries of 12 pairs, a much finer grid, exact integrals on the same density, and dropping fewer nearly dependent functions each moved r²SCAN's repulsion by at most 0.004 eV, and at most 0.7%.", "lab_check": "This sort of pair hasn't been checked against measurements, which we have only for pairs of noble gases. Pairs of noble gases missed our check against 26 curves of 14 pairs, which were fitted to the scattering of fast beams between 1954 and 1974, and mostly come from one review (Leonas, Sov. Phys. Usp. 15, 266 (1973)). At the middles of those curves, from 0.4 to 78 eV, r²SCAN's closest approach is off by a mean 5.4% (the mark was 5%, the signed mean is +3.7% and the worst 13%), CCSD(T)'s by 5.4% and the ZBL formula's by 9.7%. In its changes between pairs, of a mean 0.61 Å, r²SCAN is off by 21% (the mark was a third), with the right sign in 219 of the 222 over 0.1 Å.", "doubts": ["Some of these results are doubtful; see the notes after them."], "free_atoms_in_r²SCAN": {"Cu": {"spin": 1, "highest_filled_level_eV": -4.91}, "Cs": {"spin": 1, "highest_filled_level_eV": -2.32}}, "energies_eV": [{"distance_Å": 0.3, "r²SCAN": 9554.9, "LDA": 9530.2, "PBE0": 9549.3, "ωB97M-V": 9554.7, "Hartree–Fock": 9567.5, "MP2": 9567.7, "CCSD(T)": 9566.5, "ZBL": 9901.6, "Kr–C": 9444.8, "Molière": 9993.4}, {"distance_Å": 0.35, "r²SCAN": 6426.4, "LDA": 6405.7, "PBE0": 6422.5, "ωB97M-V": 6427.3, "Hartree–Fock": 6439.3, "ZBL": 6643.0, "Kr–C": 6331.8, "Molière": 7004.3}, {"distance_Å": 0.4, "r²SCAN": 4516.7, "LDA": 4499.6, "PBE0": 4514.5, "ωB97M-V": 4518.6, "Hartree–Fock": 4530.4, "ZBL": 4612.2, "Kr–C": 4382.4, "Molière": 5063.6}, {"distance_Å": 0.45, "r²SCAN": 3183.9, "LDA": 3171.2, "PBE0": 3181.8, "ωB97M-V": 3185.5, "Hartree–Fock": 3192.4, "ZBL": 3291.3, "Kr–C": 3112.2, "Molière": 3742.2}, {"distance_Å": 0.5, "r²SCAN": 2275.9, "LDA": 2266.3, "PBE0": 2274.8, "ωB97M-V": 2278.0, "Hartree–Fock": 2282.9, "ZBL": 2401.9, "Kr–C": 2257.8, "Molière": 2810.9}, {"distance_Å": 0.6, "r²SCAN": 1252.9, "LDA": 1245.6, "PBE0": 1252.7, "ωB97M-V": 1255.2, "Hartree–Fock": 1261.5, "ZBL": 1347.7, "Kr–C": 1250.9, "Molière": 1641.3}, {"distance_Å": 0.7, "r²SCAN": 737.9, "LDA": 732.4, "PBE0": 738.1, "ωB97M-V": 740.2, "Hartree–Fock": 745.9, "ZBL": 796.9, "Kr–C": 730.6, "Molière": 989.1}, {"distance_Å": 0.8, "r²SCAN": 442.6, "LDA": 438.1, "PBE0": 443.0, "ωB97M-V": 444.4, "Hartree–Fock": 449.9, "ZBL": 490.0, "Kr–C": 443.6, "Molière": 609.2}, {"distance_Å": 0.9, "r²SCAN": 266.0, "LDA": 262.5, "PBE0": 266.6, "ωB97M-V": 267.5, "Hartree–Fock": 272.3, "MP2": 267.9, "CCSD(T)": 268.3, "ZBL": 310.6, "Kr–C": 277.2, "Molière": 381.4}, {"distance_Å": 1.0, "r²SCAN": 162.4, "LDA": 159.6, "PBE0": 163.0, "ωB97M-V": 163.6, "Hartree–Fock": 167.4, "MP2": 163.6, "CCSD(T)": 163.9, "ZBL": 201.9, "Kr–C": 177.0, "Molière": 241.8}, {"distance_Å": 1.1, "r²SCAN": 101.5, "LDA": 99.26, "PBE0": 102.1, "ωB97M-V": 102.5, "Hartree–Fock": 105.8, "MP2": 102.3, "CCSD(T)": 102.5, "ZBL": 134.1, "Kr–C": 114.8, "Molière": 154.8}, {"distance_Å": 1.2, "r²SCAN": 64.82, "LDA": 62.95, "PBE0": 65.38, "ωB97M-V": 65.7, "Hartree–Fock": 68.67, "MP2": 65.34, "CCSD(T)": 65.58, "ZBL": 90.86, "Kr–C": 75.45, "Molière": 99.96}, {"distance_Å": 1.3, "r²SCAN": 41.92, "LDA": 40.3, "PBE0": 42.47, "ωB97M-V": 42.69, "Hartree–Fock": 45.61, "MP2": 42.2, "CCSD(T)": 42.54, "ZBL": 62.64, "Kr–C": 50.06, "Molière": 64.99}, {"distance_Å": 1.4, "r²SCAN": 27.17, "LDA": 25.74, "PBE0": 27.72, "ωB97M-V": 27.88, "Hartree–Fock": 30.81, "MP2": 27.28, "CCSD(T)": 27.71, "ZBL": 43.89, "Kr–C": 33.48, "Molière": 42.51}, {"distance_Å": 1.5, "r²SCAN": 17.51, "LDA": 16.22, "PBE0": 18.05, "ωB97M-V": 18.16, "Hartree–Fock": 21.09, "MP2": 17.5, "CCSD(T)": 17.99, "ZBL": 31.2, "Kr–C": 22.53, "Molière": 27.95}, {"distance_Å": 1.6, "r²SCAN": 11.12, "LDA": 9.958, "PBE0": 11.66, "ωB97M-V": 11.73, "Hartree–Fock": 14.65, "MP2": 11.07, "CCSD(T)": 11.57, "ZBL": 22.48, "Kr–C": 15.24, "Molière": 18.46}, {"distance_Å": 1.8, "r²SCAN": 4.085, "LDA": 3.124, "PBE0": 4.627, "ωB97M-V": 4.647, "Hartree–Fock": 7.426, "MP2": 4.103, "CCSD(T)": 4.505, "ZBL": 12.1, "Kr–C": 7.064, "Molière": 8.14}, {"distance_Å": 2.0, "r²SCAN": 0.964, "LDA": 0.149, "PBE0": 1.486, "ωB97M-V": 1.474, "Hartree–Fock": 4.096, "MP2": 1.137, "CCSD(T)": 1.37, "ZBL": 6.769, "Kr–C": 3.318, "Molière": 3.635}, {"distance_Å": 2.2, "r²SCAN": -0.488, "LDA": -1.193, "PBE0": -0.006, "ωB97M-V": -0.046, "Hartree–Fock": 2.399, "MP2": -0.209, "CCSD(T)": -0.114, "ZBL": 3.906, "Kr–C": 1.575, "Molière": 1.64}, {"distance_Å": 2.4, "r²SCAN": -1.213, "LDA": -1.829, "PBE0": -0.78, "ωB97M-V": -0.855, "Hartree–Fock": 1.423, "MP2": -0.904, "CCSD(T)": -0.893, "ZBL": 2.309, "Kr–C": 0.754, "Molière": 0.746}], "closest_approach": {"about": "The turning point of a head-on collision with that energy in the centre-of-mass frame, by interpolating each method's energies.", "values": [{"energy_eV": 1, "distance_Å": {"r²SCAN": 1.997, "LDA": 1.924, "PBE0": 2.051, "ωB97M-V": 2.049, "MP2": 2.015, "CCSD(T)": 2.038, "ZBL": 2.733, "Kr–C": 2.323, "Molière": 2.325}, "formulas'_errors_in_%_of_r²SCAN's_distance": {"ZBL": 36.9, "Kr–C": 16.4, "Molière": 16.5}, "of_the_methods_but_Hartree–Fock": {"spread_in_%_of_r²SCAN's_distance": 6.4, "against_ZBL": "all stop the atoms closer together"}}, {"energy_eV": 3, "distance_Å": {"r²SCAN": 1.853, "LDA": 1.806, "PBE0": 1.885, "ωB97M-V": 1.885, "Hartree–Fock": 2.115, "MP2": 1.857, "CCSD(T)": 1.877, "ZBL": 2.299, "Kr–C": 2.027, "Molière": 2.048}, "formulas'_errors_in_%_of_r²SCAN's_distance": {"ZBL": 24.1, "Kr–C": 9.4, "Molière": 10.5}, "of_the_methods_but_Hartree–Fock": {"spread_in_%_of_r²SCAN's_distance": 4.3, "against_ZBL": "all stop the atoms closer together"}}, {"energy_eV": 10, "distance_Å": {"r²SCAN": 1.623, "LDA": 1.599, "PBE0": 1.635, "ωB97M-V": 1.636, "Hartree–Fock": 1.709, "MP2": 1.622, "CCSD(T)": 1.632, "ZBL": 1.864, "Kr–C": 1.709, "Molière": 1.749}, "formulas'_errors_in_%_of_r²SCAN's_distance": {"ZBL": 14.9, "Kr–C": 5.3, "Molière": 7.8}, "of_the_methods_but_Hartree–Fock": {"spread_in_%_of_r²SCAN's_distance": 2.3, "against_ZBL": "all stop the atoms closer together"}}, {"energy_eV": 30, "distance_Å": {"r²SCAN": 1.377, "LDA": 1.366, "PBE0": 1.381, "ωB97M-V": 1.383, "Hartree–Fock": 1.407, "MP2": 1.378, "CCSD(T)": 1.381, "ZBL": 1.512, "Kr–C": 1.428, "Molière": 1.483}, "formulas'_errors_in_%_of_r²SCAN's_distance": {"ZBL": 9.8, "Kr–C": 3.7, "Molière": 7.7}, "of_the_methods_but_Hartree–Fock": {"spread_in_%_of_r²SCAN's_distance": 1.2, "against_ZBL": "all stop the atoms closer together"}}, {"energy_eV": 100, "distance_Å": {"r²SCAN": 1.103, "LDA": 1.098, "PBE0": 1.105, "ωB97M-V": 1.106, "Hartree–Fock": 1.113, "MP2": 1.105, "CCSD(T)": 1.105, "ZBL": 1.175, "Kr–C": 1.133, "Molière": 1.2}, "formulas'_errors_in_%_of_r²SCAN's_distance": {"ZBL": 6.5, "Kr–C": 2.7, "Molière": 8.8}, "of_the_methods_but_Hartree–Fock": {"spread_in_%_of_r²SCAN's_distance": 0.6, "against_ZBL": "all stop the atoms closer together"}}, {"energy_eV": 300, "distance_Å": {"r²SCAN": 0.876, "LDA": 0.874, "PBE0": 0.876, "ωB97M-V": 0.877, "Hartree–Fock": 0.88, "ZBL": 0.908, "Kr–C": 0.883, "Molière": 0.952}, "formulas'_errors_in_%_of_r²SCAN's_distance": {"ZBL": 3.6, "Kr–C": 0.8, "Molière": 8.7}, "of_the_methods_but_Hartree–Fock": {"spread_in_%_of_r²SCAN's_distance": 0.4, "against_ZBL": "all stop the atoms closer together"}}, {"energy_eV": 1000, "distance_Å": {"r²SCAN": 0.642, "LDA": 0.64, "PBE0": 0.642, "ωB97M-V": 0.642, "Hartree–Fock": 0.643, "ZBL": 0.656, "Kr–C": 0.641, "Molière": 0.698}, "formulas'_errors_in_%_of_r²SCAN's_distance": {"ZBL": 2.2, "Kr–C": -0.2, "Molière": 8.8}, "of_the_methods_but_Hartree–Fock": {"spread_in_%_of_r²SCAN's_distance": 0.3, "against_ZBL": "all stop the atoms closer together"}}, {"energy_eV": 3000, "distance_Å": {"r²SCAN": 0.4587, "LDA": 0.4581, "PBE0": 0.4586, "ωB97M-V": 0.4588, "Hartree–Fock": 0.4591, "ZBL": 0.4644, "Kr–C": 0.4556, "Molière": 0.4884}, "formulas'_errors_in_%_of_r²SCAN's_distance": {"ZBL": 1.2, "Kr–C": -0.7, "Molière": 6.5}, "of_the_methods_but_Hartree–Fock": {"spread_in_%_of_r²SCAN's_distance": 0.1, "against_ZBL": "all stop the atoms closer together"}}]}, "momentum_transfer_cross_section": {"about": "The classical scattering integral of 1 − cos θ over the impact area, at that energy in the centre-of-mass frame, by our own quadrature. A calculated curve counts only where it's positive, so the pair's attraction is left out. The nuclear stopping is the energy that the moving atom loses to one at rest, integrated over the impact area, and so is that area times half its loss in a head-on collision. It's for the elements' mean masses, and leaves out electronic stopping.", "values": [{"energy_eV": 100, "area_Å²": {"r²SCAN": 4.4, "LDA": 4.36, "PBE0": 4.41, "ωB97M-V": 4.42, "MP2": 4.41, "CCSD(T)": 4.42, "ZBL": 5.04, "Kr–C": 4.65, "Molière": 5.14}, "formulas'_errors_in_%_of_r²SCAN's_area": {"ZBL": 14.6, "Kr–C": 5.5, "Molière": 16.8}, "nuclear_stopping": {"Cu on Cs": {"energy_in_the_laboratory_eV": 148, "eV_Å²": {"r²SCAN": 285.0, "ZBL": 326.0}}, "Cs on Cu": {"energy_in_the_laboratory_eV": 309, "eV_Å²": {"r²SCAN": 596.0, "ZBL": 682.0}}}}, {"energy_eV": 300, "area_Å²": {"r²SCAN": 2.82, "LDA": 2.8, "PBE0": 2.82, "ωB97M-V": 2.83, "ZBL": 3.08, "Kr–C": 2.91, "Molière": 3.34}, "formulas'_errors_in_%_of_r²SCAN's_area": {"ZBL": 9.3, "Kr–C": 3.1, "Molière": 18.4}, "nuclear_stopping": {"Cu on Cs": {"energy_in_the_laboratory_eV": 443, "eV_Å²": {"r²SCAN": 547.0, "ZBL": 598.0}}, "Cs on Cu": {"energy_in_the_laboratory_eV": 927, "eV_Å²": {"r²SCAN": 1140.0, "ZBL": 1250.0}}}}, {"energy_eV": 1000, "area_Å²": {"r²SCAN": 1.6, "LDA": 1.59, "PBE0": 1.6, "ωB97M-V": 1.6, "ZBL": 1.67, "Kr–C": 1.59, "Molière": 1.88}, "formulas'_errors_in_%_of_r²SCAN's_area": {"ZBL": 4.5, "Kr–C": -0.4, "Molière": 17.9}, "nuclear_stopping": {"Cu on Cs": {"energy_in_the_laboratory_eV": 1478, "eV_Å²": {"r²SCAN": 1030.0, "ZBL": 1080.0}}, "Cs on Cu": {"energy_in_the_laboratory_eV": 3091, "eV_Å²": {"r²SCAN": 2160.0, "ZBL": 2260.0}}}}, {"energy_eV": 3000, "area_Å²": {"r²SCAN": 0.843, "LDA": 0.841, "PBE0": 0.843, "ωB97M-V": 0.843, "ZBL": 0.873, "Kr–C": 0.838, "Molière": 0.984}, "formulas'_errors_in_%_of_r²SCAN's_area": {"ZBL": 3.5, "Kr–C": -0.6, "Molière": 16.8}, "nuclear_stopping": {"Cu on Cs": {"energy_in_the_laboratory_eV": 4434, "eV_Å²": {"r²SCAN": 1640.0, "ZBL": 1690.0}}, "Cs on Cu": {"energy_in_the_laboratory_eV": 9274, "eV_Å²": {"r²SCAN": 3420.0, "ZBL": 3540.0}}}}]}, "electronic_states": {"about": "In r²SCAN. The screening is the energy as a share of the bare nuclei's repulsion. The spin is the excess of electrons with one spin over those with the other, or 2S. Where S² is well over S(S + 1), the determinant mixes several spin states, and its spin needn't be the true ground state's. Other methods' spins are given where their lowest configuration's differs. A dipole is positive if the second atom's end is. The next configuration's energy is over the lowest's, and is given only where one that was run lies within 1 eV. It has to differ in its numbers of σ, π, δ or φ electrons, or of doubly filled orbitals.", "values": [{"distance_Å": 0.3, "screening": 0.125, "electrons": "32 σ, 36 π, 12 δ, 4 φ", "spin": 0, "S²": 0.0, "highest_filled_level_eV": -3.66, "dipole_D": -1.5, "starts_tried": 13}, {"distance_Å": 0.35, "screening": 0.0979, "electrons": "32 σ, 36 π, 12 δ, 4 φ", "spin": 0, "S²": 0.0, "highest_filled_level_eV": -5.32, "dipole_D": -0.85, "starts_tried": 9}, {"distance_Å": 0.4, "screening": 0.0787, "electrons": "32 σ, 36 π, 12 δ, 4 φ", "spin": 0, "S²": 0.0, "highest_filled_level_eV": -0.79, "dipole_D": -0.85, "spin_in_other_methods": {"Hartree–Fock": 2}, "next_configuration_eV": 0.2, "starts_tried": 21}, {"distance_Å": 0.45, "screening": 0.0624, "electrons": "33 σ, 36 π, 13 δ, 2 φ", "spin": 4, "S²": 6.01, "highest_filled_level_eV": -3.02, "dipole_D": -0.18, "next_configuration_eV": 0.0, "starts_tried": 29}, {"distance_Å": 0.5, "screening": 0.0495, "electrons": "33 σ, 36 π, 14 δ, 1 φ", "spin": 4, "S²": 6.0, "highest_filled_level_eV": -3.37, "dipole_D": -0.36, "next_configuration_eV": 0.97, "starts_tried": 34}, {"distance_Å": 0.6, "screening": 0.0327, "electrons": "34 σ, 36 π, 14 δ", "spin": 0, "S²": 1.01, "highest_filled_level_eV": -2.73, "dipole_D": -2.57, "spin_in_other_methods": {"LDA": 2, "PBE0": 2, "ωB97M-V": 2, "Hartree–Fock": 2}, "next_configuration_eV": 0.55, "starts_tried": 23}, {"distance_Å": 0.7, "screening": 0.0225, "electrons": "35 σ, 36 π, 13 δ", "spin": 2, "S²": 2.0, "highest_filled_level_eV": -2.05, "dipole_D": 1.47, "spin_in_other_methods": {"ωB97M-V": 0}, "next_configuration_eV": 0.09, "starts_tried": 19}, {"distance_Å": 0.8, "screening": 0.0154, "electrons": "36 σ, 36 π, 12 δ", "spin": 0, "S²": 0.0, "highest_filled_level_eV": -2.51, "dipole_D": 1.09, "next_configuration_eV": 0.45, "starts_tried": 14}, {"distance_Å": 0.9, "screening": 0.0104, "electrons": "36 σ, 36 π, 12 δ", "spin": 0, "S²": 0.0, "highest_filled_level_eV": -2.85, "dipole_D": 2.02, "next_configuration_eV": 0.86, "starts_tried": 12}, {"distance_Å": 1.0, "screening": 0.00707, "electrons": "36 σ, 36 π, 12 δ", "spin": 0, "S²": 0.0, "highest_filled_level_eV": -3.1, "dipole_D": 3.49, "starts_tried": 12}, {"distance_Å": 1.1, "screening": 0.00486, "electrons": "36 σ, 36 π, 12 δ", "spin": 0, "S²": 0.0, "highest_filled_level_eV": -3.17, "dipole_D": 4.61, "starts_tried": 12}, {"distance_Å": 1.2, "screening": 0.00339, "electrons": "36 σ, 36 π, 12 δ", "spin": 0, "S²": 0.0, "highest_filled_level_eV": -3.16, "dipole_D": 5.33, "next_configuration_eV": 0.93, "starts_tried": 12}, {"distance_Å": 1.3, "screening": 0.00237, "electrons": "36 σ, 36 π, 12 δ", "spin": 0, "S²": 0.0, "highest_filled_level_eV": -3.12, "dipole_D": 5.78, "next_configuration_eV": 0.85, "starts_tried": 12}, {"distance_Å": 1.4, "screening": 0.00166, "electrons": "36 σ, 36 π, 12 δ", "spin": 0, "S²": 0.0, "highest_filled_level_eV": -3.1, "dipole_D": 6.08, "next_configuration_eV": 0.81, "starts_tried": 12}, {"distance_Å": 1.5, "screening": 0.00114, "electrons": "36 σ, 36 π, 12 δ", "spin": 0, "S²": 0.0, "highest_filled_level_eV": -3.08, "dipole_D": 6.28, "next_configuration_eV": 0.81, "starts_tried": 12}, {"distance_Å": 1.6, "screening": 0.000774, "electrons": "36 σ, 36 π, 12 δ", "spin": 0, "S²": 0.0, "highest_filled_level_eV": -3.08, "dipole_D": 6.41, "next_configuration_eV": 0.85, "starts_tried": 12}, {"distance_Å": 1.8, "screening": 0.00032, "electrons": "36 σ, 36 π, 12 δ", "spin": 0, "S²": 0.0, "highest_filled_level_eV": -3.13, "dipole_D": 6.55, "starts_tried": 8}, {"distance_Å": 2.0, "screening": 8.4e-05, "electrons": "36 σ, 36 π, 12 δ", "spin": 0, "S²": 0.0, "highest_filled_level_eV": -3.22, "dipole_D": 6.66, "starts_tried": 8}, {"distance_Å": 2.2, "screening": -4.67e-05, "electrons": "36 σ, 36 π, 12 δ", "spin": 0, "S²": 0.0, "highest_filled_level_eV": -3.32, "dipole_D": 6.85, "starts_tried": 8}, {"distance_Å": 2.4, "screening": -0.000127, "electrons": "36 σ, 36 π, 12 δ", "spin": 0, "S²": 0.0, "highest_filled_level_eV": -3.39, "dipole_D": 7.18, "starts_tried": 12}]}, "convergence_with_the_basis": [{"distance_Å": 0.45, "r²SCAN_eV": {"double_zeta": 3244.4, "triple_zeta": 3183.9, "quadruple_zeta": 3171.0}, "triple_over_quadruple_in_%": 0.4}, {"distance_Å": 0.9, "r²SCAN_eV": {"double_zeta": 270.9, "triple_zeta": 266.0, "quadruple_zeta": 265.5}, "triple_over_quadruple_in_%": 0.2}, {"distance_Å": 1.4, "r²SCAN_eV": {"double_zeta": 27.78, "triple_zeta": 27.17, "quadruple_zeta": 27.01}, "triple_over_quadruple_in_%": 0.6}, {"distance_Å": 1.8, "r²SCAN_eV": {"double_zeta": 4.211, "triple_zeta": 4.085, "quadruple_zeta": 4.024}, "triple_over_quadruple_in_%": 1.5}], "against_VASP": {"about": "How close VASP's PAW files can come. These are other runs than those above: r²SCAN without spin and with Fermi smearing of 0.3 eV, for the pair and its atoms, so that both codes treat spin and occupations alike. The values are free energies. VASP had its PBE-made files, a cubic box of 11 Å and the stated cutoff. Its error is against PySCF with all electrons, and includes those of its frozen cores, its overlapping spheres, its cutoff and its box, and that of PySCF's basis. The box's reached 3.5% in tests with Cs, at 3 eV. VASP's error is given as a percentage only where the all-electron repulsion is over 3 eV. A null is a run that didn't converge or finish, as VASP's may not where its spheres overlap far.", "values": [{"distance_Å": 1.0, "all_electrons_eV": 162.6, "VASP_eV": {"Cu and Cs_sv at 400 eV": 194.1, "Cu_pv and Cs_sv at 400 eV": 225.2, "Cu_sv_GW and Cs_sv_GW at 900 eV": 232.3}, "error_in_%": {"Cu and Cs_sv at 400 eV": 19.4, "Cu_pv and Cs_sv at 400 eV": 38.5, "Cu_sv_GW and Cs_sv_GW at 900 eV": 42.9}}, {"distance_Å": 1.1, "all_electrons_eV": 101.7, "VASP_eV": {"Cu and Cs_sv at 400 eV": 129.2, "Cu_pv and Cs_sv at 400 eV": 141.8, "Cu_sv_GW and Cs_sv_GW at 900 eV": 157.6}, "error_in_%": {"Cu and Cs_sv at 400 eV": 27.0, "Cu_pv and Cs_sv at 400 eV": 39.4, "Cu_sv_GW and Cs_sv_GW at 900 eV": 55.0}}, {"distance_Å": 1.2, "all_electrons_eV": 65.0, "VASP_eV": {"Cu and Cs_sv at 400 eV": 84.7, "Cu_pv and Cs_sv at 400 eV": 88.49, "Cu_sv_GW and Cs_sv_GW at 900 eV": 105.7}, "error_in_%": {"Cu and Cs_sv at 400 eV": 30.3, "Cu_pv and Cs_sv at 400 eV": 36.1, "Cu_sv_GW and Cs_sv_GW at 900 eV": 62.5}}, {"distance_Å": 1.3, "all_electrons_eV": 42.09, "VASP_eV": {"Cu and Cs_sv at 400 eV": 54.69, "Cu_pv and Cs_sv at 400 eV": 54.91, "Cu_sv_GW and Cs_sv_GW at 900 eV": 67.97}, "error_in_%": {"Cu and Cs_sv at 400 eV": 29.9, "Cu_pv and Cs_sv at 400 eV": 30.5, "Cu_sv_GW and Cs_sv_GW at 900 eV": 61.5}}, {"distance_Å": 1.4, "all_electrons_eV": 27.35, "VASP_eV": {"Cu and Cs_sv at 400 eV": 34.85, "Cu_pv and Cs_sv at 400 eV": 34.06, "Cu_sv_GW and Cs_sv_GW at 900 eV": 41.43}, "error_in_%": {"Cu and Cs_sv at 400 eV": 27.4, "Cu_pv and Cs_sv at 400 eV": 24.6, "Cu_sv_GW and Cs_sv_GW at 900 eV": 51.5}}, {"distance_Å": 1.5, "all_electrons_eV": 17.68, "VASP_eV": {"Cu and Cs_sv at 400 eV": 22.04, "Cu_pv and Cs_sv at 400 eV": 21.28, "Cu_sv_GW and Cs_sv_GW at 900 eV": 24.37}, "error_in_%": {"Cu and Cs_sv at 400 eV": 24.6, "Cu_pv and Cs_sv at 400 eV": 20.4, "Cu_sv_GW and Cs_sv_GW at 900 eV": 37.9}}, {"distance_Å": 1.6, "all_electrons_eV": 11.29, "VASP_eV": {"Cu and Cs_sv at 400 eV": 13.87, "Cu_pv and Cs_sv at 400 eV": 13.4, "Cu_sv_GW and Cs_sv_GW at 900 eV": 14.31}, "error_in_%": {"Cu and Cs_sv at 400 eV": 22.8, "Cu_pv and Cs_sv at 400 eV": 18.7, "Cu_sv_GW and Cs_sv_GW at 900 eV": 26.7}}, {"distance_Å": 1.8, "all_electrons_eV": 4.279, "VASP_eV": {"Cu and Cs_sv at 400 eV": 5.348, "Cu_pv and Cs_sv at 400 eV": 5.238, "Cu_sv_GW and Cs_sv_GW at 900 eV": 5.003}, "error_in_%": {"Cu and Cs_sv at 400 eV": 25.0, "Cu_pv and Cs_sv at 400 eV": 22.4, "Cu_sv_GW and Cs_sv_GW at 900 eV": 16.9}}, {"distance_Å": 2.0, "all_electrons_eV": 1.179, "VASP_eV": {"Cu and Cs_sv at 400 eV": 1.713, "Cu_pv and Cs_sv at 400 eV": 1.672, "Cu_sv_GW and Cs_sv_GW at 900 eV": 1.373}}, {"distance_Å": 2.2, "all_electrons_eV": -0.259, "VASP_eV": {"Cu and Cs_sv at 400 eV": 0.038, "Cu_pv and Cs_sv at 400 eV": 0.015, "Cu_sv_GW and Cs_sv_GW at 900 eV": -0.169}}]}, "notes_on_the_results": {"doubts": ["At 0.4 Å the outermost electron's level is bound by under 1 eV, if at all, so the basis may hold it too tightly."]}, "run_times": ["a free atom's levels in PySCF, in r²SCAN and then Hartree–Fock, to choose its frozen core, 2 runs (1 atoms): 3 to 6 s each on 16 vCPUs (AMD EPYC).", "all-electron runs of a free atom in PySCF: a search of its configurations in r²SCAN, and then LDA, PBE0, ωB97M-V, Hartree–Fock, MP2 and CCSD(T), 2 runs (1 atoms): 24 to 116 s each on 16 vCPUs (AMD EPYC).", "all-electron runs of the pair at each distance in PySCF: a search of its configurations in r²SCAN, and then LDA, PBE0, ωB97M-V, Hartree–Fock, MP2 and CCSD(T) (2 atoms): 4,400 s on 32 vCPUs (AMD EPYC).", "a search of the pair's configurations, in all-electron Hartree–Fock in PySCF (2 atoms): 1,450 s on 16 vCPUs (Intel Xeon).", "all-electron runs of a free atom in PySCF, from each high-spin filling of its s and d orbitals: r²SCAN, LDA, PBE0, ωB97M-V, Hartree–Fock, MP2 and CCSD(T) (1 atoms): 30 s on 16 vCPUs (AMD EPYC).", "all-electron r²SCAN single points without spin in PySCF, of the pair and its atoms (2 atoms): 135 s on 16 vCPUs (AMD EPYC)."]}